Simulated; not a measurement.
{"formula": "SrCuV2O7", "space_group": "Pnma", "property": "refractive index and optical absorption", "method": {"name": "r²SCAN by independent particles, moved to HSE06's gap, without excitons, local fields, phonons or spin–orbit coupling", "program": "dft", "known_error": "We have no test on magnets, and in our tests on 54 other crystals with direct gaps over 1.2 eV, it missed the refractive index measured below the gap by 3% on average."}, "notes": ["The onsets share the error of HSE06's gap. In our tests on nine magnetic oxides of copper, HSE06's gap was always wider than the measured one, by 1.4 eV on average.", "Coordinates of k are in the reciprocal axes of the conventional cell.", "The remaining notes are on the crystal's structure and ground state.", "r²SCAN can choose the wrong magnetic order, or give one to a crystal that really has none."], "caution": "Some of these results are doubtful; see the notes after them.", "structure": {"cell": {"a": 14.441, "b": 5.453, "c": 7.409}, "sites": [["Sr", "4c", 0.2, 0.25, 0.1184], ["Cu", "4c", 0.1368, 0.25, 0.6116], ["V", "4c", 0.3887, 0.25, 0.8571], ["V", "4c", 0.4111, 0.25, 0.3865], ["O", "4c", 0.0247, 0.25, 0.1342], ["O", "4c", 0.3696, 0.25, 0.6175], ["O", "4c", 0.4945, 0.25, 0.9265], ["O", "8d", 0.1417, 0.0008, 0.7959], ["O", "8d", 0.1713, 0.4982, 0.4357]], "relaxed_in": "r²SCAN", "starting_structure": "a measured one from the Crystallography Open Database"}, "values": {"refractive_index_at_long_wavelengths": 1.98, "electronic_permittivity": 3.93, "refractive_index_at_589_nm": 2.03, "refractive_index_at_589_nm_by_polarisation": {"along a": 2.07, "along b": 2.06, "along c": 1.95}, "birefringence_at_long_wavelengths": 0.113, "birefringence_at_589_nm": 0.115, "abbe_number": 31, "onset_of_direct_absorption_at_1_per_μm_eV": 4.02, "onset_above_band_gap_eV": 0.4, "onset_of_direct_absorption_at_10_per_μm_eV": 5.22, "direct_absorption_at_589_nm_per_μm": 0, "efficiency_of_an_ideal_solar_cell_0.5_μm_thick_by_direct_absorption_percent": 0.0}, "ground_state": {"method": "r²SCAN", "program": "dft", "energy_above_hull_meV_per_atom": 7, "magnetic_order": "ferromagnetic", "kind_of_order_is_decided_in_this_method": false}, "notes_on_the_results": {"notes": ["Every transition is moved up by 2.48 eV, which makes the least direct gap 3.97 eV, as in HSE06. The band gap in HSE06 is 3.62 eV, and without a phonon or the flip of a spin nothing is absorbed between the two.", "The transition across r²SCAN's least direct gap, at a point near k = (0.17, 0, 0.22), is forbidden or nearly so: its Kane energy 2|p|²/m is under 0.01 eV. The first transition at that point whose mean Kane energy is 1 eV or more lies 2.54 eV higher.", "The polarisations' onsets lie close together: their spread, from where one reaches 1 per μm to where all do, is 0.08 eV.", "Up to 11 eV, the mean ε₂, smoothed, has peaks of 2.5 at 5.5 eV and 6.2 at 7.8 eV.", "The shift exceeds the gap that it corrects, so the strength of the absorption near the edge is uncertain. Where that absorption is strong, the index is uncertain too, even at long wavelengths. In a magnet one shift for all transitions is crude, and those within an ion's own shell, which colour many such crystals, are missing.", "The remaining notes are on the crystal's structure and ground state.", "The magnetic order is undecided, since the lowest states are too close to rank with confidence.", "Without a U, the gap in r²SCAN of a compound with moments on an open d shell can be several times too narrow."]}, "run_times": {"this_property": ["HSE06 single point with band energies (44 atoms, 18 k-points, bands at 8 k-points, spin-polarised): 2.5 min on 32 vCPUs (AMD EPYC).", "r²SCAN single point with independent-particle optics, 2 runs (44 atoms, 64 k-points, spin-polarised): 95 s (1 k-point for the optics, 116 empty bands) and 35 min (187 empty bands) on 16 vCPUs (AMD EPYC).", "Together these used 11 vCPU-hours."]}}